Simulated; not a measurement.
{"formula": "Sb2SeS2", "space_group": "R-3m", "property": "relaxed structure and formation energy", "method": {"name": "r²SCAN+rVV10", "program": "our DFT code", "known_error": "On layered crystals in our tests, it missed measured formation enthalpies by 0.08 eV per atom and volumes by 1.9% on average. Its competing phases and elements may have used one too. Put on one zero, their energies agreed within 0.13 meV per atom in nine of ten, but about one magnetic run in fifty ended in another state."}, "notes": ["A learned potential took the relaxation's first steps, and DFT finished it. No distortion of lower symmetry was looked for, except any that an order of spins or orbitals brings, so the crystal may be unstable against one.", "The values with spin–orbit coupling rest on a further run, with no atom moved. All the others leave it out. In our tests on six compounds, our DFT code and VASP differed by 0.01 eV per atom on average in the coupling's effect on the formation energy.", "The hull is built from a list of measured and predicted phases of these elements, in the same method. Most of those were relaxed by a learned potential and then loosely by DFT, which in a few left the potential's cell as it was.", "The formation energy is relative to rhombohedral Sb, trigonal Se and orthorhombic S₈.", "Our list of phases has no other structure of this formula, so none was compared.", "Without spin–orbit coupling, a narrow gap in r²SCAN+rVV10 of a compound of Sb, Te, Hg or Tl can be too wide as well as too narrow.", "With spin–orbit coupling a gap in r²SCAN+rVV10 is usually too narrow, so it needn't be nearer the real one than the gap without."], "caution": "Some of these results are doubtful; see the notes after them.", "values": {"formation_energy_eV_per_atom": -0.233, "energy_above_hull_meV_per_atom": 76, "cohesive_energy_eV_per_atom": 3.12, "band_gap_eV": 0.65, "gap_is_direct": true, "least_direct_gap_eV": 0.65, "density_g_per_cm3": 5.07, "volume_Å3_per_atom": 25.32, "magnetic_order": "none", "formation_energy_with_spin_orbit_eV_per_atom": -0.222, "band_gap_with_spin_orbit_eV": 0.54, "least_direct_gap_with_spin_orbit_eV": 0.54, "dimensions_of_bonding": 2, "is_polar": false, "nearest_neighbours_Å": {"Sb–S": 2.67, "Sb–Se": 2.98}, "neighbours": {"Sb": "3 S at 2.67 Å and 3 Se at 2.98 Å [SbS₃Se₃ octahedron, angles 83 to 95°]", "Se": "6 Sb at 2.98 Å", "S": "3 Sb at 2.67 Å"}, "shortest_distances_of_other_pairs_Å": {"Sb–Sb": 3.94}, "lowest_mixture_of_other_formulas": [{"formula": "Sb2S3", "space_group": "Pnma", "share_of_atoms": 0.667, "formation_energy_eV_per_atom": -0.319, "structure_is_from": "the Materials Project"}, {"formula": "Sb2Se3", "space_group": "Pnma", "share_of_atoms": 0.333, "formation_energy_eV_per_atom": -0.289, "structure_is_from": "the Materials Project"}], "energy_above_that_mixture_meV_per_atom": 76}, "measured": ["Measured on Sb2S2Se (alloy, Pnma): band gap 1.42 eV (film, optical transmission)."], "structure": {"cell": {"a": 3.938, "c": 28.288}, "sites": [["Sb", "6c", 0, 0, 0.4013], ["Se", "3a", 0, 0, 0], ["S", "6c", 0, 0, 0.2158]], "relaxed_in": "r²SCAN+rVV10", "before_relaxation": {"source": "a calculated one from the Open Quantum Materials Database", "space_group": "R-3m", "cell": {"a": 3.973, "c": 29.867}, "sites": [["Sb", "6c", 0, 0, 0.3982], ["Se", "3a", 0, 0, 0], ["S", "6c", 0, 0, 0.2214]]}}, "notes_on_the_results": {"notes": ["With a gap as narrow as this crystal's, r²SCAN+rVV10 can put the wrong valley lowest, as it does in Ge.", "Through its 3 Se and 3 S, Sb shares edges with 9 Sb, and corners with 3 Sb (Sb–Se–Sb 180°).", "The strongest bonds, judged by their lengths, form layers, and the shortest contact between those is S–S at 3.59 Å.", "The relaxed crystal is itself among the listed phases, one built by analogy with a form of Sb₂Te₂Se.", "No moments survive from a start with parallel spins.", "The band gap is direct, at Γ."]}, "run_times": {"relaxation_and_ground_state": ["The learned potential PET-MAD, first guess at the structure, which DFT may not use (5 atoms): 12 s on 4 vCPUs (AMD EPYC).", "Our DFT code, r²SCAN+rVV10 single point, 2 runs (5 atoms, 100 k-points): 6 s and 7 s (spin-polarised) on 4 vCPUs (AMD EPYC).", "Our DFT code, r²SCAN+rVV10 relaxation (5 atoms, 169 k-points, 7 steps): 10 s on 4 vCPUs (AMD EPYC).", "Our DFT code, r²SCAN+rVV10 relaxation (5 atoms, 392 k-points, 5 steps): 8 s on 16 vCPUs (AMD EPYC).", "Our DFT code, r²SCAN+rVV10 single point with band energies, 3 runs (5 atoms, 242 k-points): from 7 s (bands at 33 k-points) to 9 s (bands at 104 k-points) on 4 vCPUs (AMD EPYC), summing to 23 s.", "Our DFT code, r²SCAN+rVV10+SOC single point with band energies (5 atoms, 100 k-points, bands at 7 k-points): 9 s on 4 vCPUs (AMD EPYC).", "Our DFT code, r²SCAN+rVV10+SOC single point with band energies (5 atoms, 100 k-points, with a search for the band edges over many further k-points): 9 s on 16 vCPUs (AMD EPYC).", "Together these used 9.0 vCPU-minutes."]}}